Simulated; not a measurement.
{"formula": "TiTa2Mo", "space_group": "P4/mmm", "property": "Bader charges", "method": {"name": "r²SCAN, with Bader's analysis of the density", "program": "our DFT code", "known_error": "In our tests on over 100 crystals, our DFT code's and VASP's mean charges of an element differed by 0.01 e in the median, and by about 0.3 e at most, in perchlorates, where our DFT code's match a calculation with all the electrons."}, "notes": ["A Bader charge is not an oxidation state: in a salt it's usually smaller, and in an alloy it also counts how the atoms share the space.", "Our own script averages the atoms' charges, and gives any maximum of the density on a bond between two like atoms of a non-metal or metalloid to those atoms.", "Electrons between the atoms, as in an electride, count as an atom's unless the density has a maximum there.", "The values leave out spin–orbit coupling."], "caution": "The crystal's structure or ground state is in some doubt; see the notes after the results.", "structure": {"cell": {"a": 3.228, "c": 6.581}, "sites": [["Ti", "1a", 0, 0, 0], ["Ta", "2h", 0.5, 0.5, 0.2635], ["Mo", "1b", 0, 0, 0.5]], "relaxed_in": "r²SCAN", "starting_structure": "a calculated one from the Alexandria database"}, "values": {"mean_charges_e": {"Ti": 0.92, "Ta": -0.12, "Mo": -0.69}, "mean_basin_volumes_Å3": {"Ti": 11.8, "Ta": 19.3, "Mo": 18.1}}, "ground_state": {"method": "r²SCAN", "program": "our DFT code", "energy_above_hull_meV_per_atom": 63, "magnetic_order": "antiferromagnetic"}, "notes_on_the_results": {"notes": ["The remaining notes are on the crystal's structure and ground state.", "DFT often gives a metal weak moments that the real one lacks, so this one's may not be real."]}, "run_times": {"this_property": ["Our DFT code, r²SCAN single point with Bader charges (8 atoms, 1,728 k-points, spin-polarised): 40 s on 16 vCPUs (Intel Xeon)."]}}